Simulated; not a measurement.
{"formula": "SrPtF6", "space_group": "R-3", "property": "relaxed structure and formation energy", "method": {"name": "r²SCAN", "program": "our DFT code", "known_error": "On oxides and halides in our tests, it missed measured formation enthalpies by 0.07 eV per atom and volumes by 1% on average. Its competing phases and elements may have used any of our builds. Put on one zero, their energies agreed within 0.13 meV per atom in nine of ten, but about one magnetic run in fifty ended in another state."}, "notes": ["A learned potential took the relaxation's first steps, and DFT finished it. No distortion of lower symmetry was looked for, except any that an order of spins or orbitals brings, so the crystal may be unstable against one.", "The values with spin–orbit coupling rest on a further run, with no atom moved. All the others leave it out. In our tests on six compounds, our DFT code and VASP differed by 0.01 eV per atom on average in the coupling's effect on the formation energy.", "The hull is built from a list of measured and predicted phases of these elements, in the same method. Most of those were relaxed by a learned potential and then loosely by DFT, which in a few left the potential's cell as it was.", "In our tests the cohesive energies of 22 transition metals missed by 0.4 eV per atom on average, and a compound carries its elements' errors in proportion.", "The formation energy is relative to fcc Sr (ferromagnetic in r²SCAN, unlike the real metal; the moments lower that metal by about 8 meV per Sr atom), fcc Pt and F₂ molecules.", "In our tests on compounds of Rh, Ir, Pd, Pt or Au with oxygen or a halogen, the gap in r²SCAN was typically 30 to 50% narrower than HSE06's, which may itself be too wide.", "With spin–orbit coupling a gap in r²SCAN is usually too narrow, so it needn't be nearer the real one than the gap without."], "structure": {"cell": {"a": 5.315, "c": 15.408}, "sites": [["Sr", "3a", 0, 0, 0], ["Pt", "3b", 0, 0, 0.5], ["F", "18f", 0.0262, 0.306, 0.4251]], "relaxed_in": "r²SCAN", "before_relaxation": {"source": "a calculated one, made by putting other elements into a structure from the Materials Project or the Crystallography Open Database and relaxing it with the learned potential PET-OMat", "space_group": "R-3", "cell": {"a": 5.525, "c": 15.566}, "sites": [["Sr", "3a", 0, 0, 0], ["Pt", "3b", 0, 0, 0.5], ["F", "18f", 0.0024, 0.2884, 0.4255]]}}, "values": {"formation_energy_eV_per_atom": -2.598, "energy_above_hull_meV_per_atom": 36, "cohesive_energy_eV_per_atom": 4.19, "band_gap_eV": 3.26, "gap_is_direct": false, "least_direct_gap_eV": 3.3, "density_g_per_cm3": 5.24, "volume_Å3_per_atom": 15.71, "magnetic_order": "none", "formation_energy_with_spin_orbit_eV_per_atom": -2.616, "band_gap_with_spin_orbit_eV": 3.01, "least_direct_gap_with_spin_orbit_eV": 3.08, "dimensions_of_bonding": 3, "is_polar": false, "nearest_neighbours_Å": {"Pt–F": 1.94, "Sr–F": 2.44}, "neighbours": {"Sr": "6 F at 2.44 Å [SrF₆ octahedron]", "Pt": "6 F at 1.94 Å [PtF₆ octahedron]", "F": "1 Pt at 1.94 Å and 1 Sr at 2.44 Å"}, "lowest_mixture_of_other_formulas": [{"formula": "PtF4", "space_group": "Fdd2", "share_of_atoms": 0.625, "formation_energy_eV_per_atom": -1.44, "structure_is_from": "the Materials Project"}, {"formula": "SrF2", "space_group": "Fm-3m", "share_of_atoms": 0.375, "formation_energy_eV_per_atom": -4.24, "structure_is_from": "the Materials Project"}], "energy_above_that_mixture_meV_per_atom": -108}, "notes_on_the_results": {"notes": ["Through its 6 F, Sr shares corners with 6 Pt. Through its 6 F, Pt shares corners with 6 Sr.", "The crystal lies 36 meV per atom above another structure of this formula, one from our own calculations in space group R-3 too but with its atoms arranged differently. That structure has a formation energy of −2.634 eV per atom and 12.8 Å³ per atom, and is listed with 8 atoms in its primitive cell. On its own mesh of k-points, that structure's gap is 3.2 eV in r²SCAN.", "No moments survive from a start with parallel spins.", "The band gap is indirect, from the zone-boundary point k = (0.5, 0, 0.5) to the zone-boundary point k = (0, 0.5, 1). The least direct gap lies at the zone-boundary point k = (0, 0.5, 1). Here k is in the reciprocal axes of the conventional cell."]}, "run_times": {"relaxation_and_ground_state": ["The learned potential PET-MAD, first guess at the structure, which DFT may not use (8 atoms): 17 s on 4 vCPUs (AMD EPYC).", "Our DFT code, r²SCAN single point, 3 runs (8 atoms): from 5 s (4×4×4 k-mesh) to 9 s (7×7×7 k-mesh) on 4 vCPUs (AMD EPYC), summing to 21 s.", "Our DFT code, r²SCAN relaxation (8 atoms, 81 k-points, 6 steps): 10 s on 4 vCPUs (AMD EPYC).", "Our DFT code, r²SCAN single point with band energies, 3 runs (8 atoms, 81 k-points): from 6 s (bands at 15 k-points) to 11 s (bands at 92 k-points) on 4 vCPUs (AMD EPYC), summing to 25 s.", "Our DFT code, r²SCAN+SOC single point with band energies (8 atoms, 4×4×4 k-mesh, bands at 10 k-points): 13 s on 4 vCPUs (AMD EPYC).", "Our DFT code, r²SCAN+SOC single point with band energies (8 atoms, 4×4×4 k-mesh, with a search for the band edges over many further k-points): 5 s on 16 vCPUs (AMD EPYC).", "Together these used 7.1 vCPU-minutes."]}}